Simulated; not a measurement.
{"formula": "CaCo3(P2O7)2", "space_group": "P2_1/c", "property": "altermagnetism and spin splitting", "method": {"name": "r²SCAN+U (U = 2.3 eV on Co)", "program": "dft", "known_error": "Its classing of a given order agreed with a second analysis for all 137 antiferromagnets in our tests, and r²SCAN overstated the largest splitting by 40% in the one metal that we set against photoemission (Yang et al., arXiv:2405.12575)."}, "notes": ["A mean splitting is over a k-mesh with points where symmetry allows no splitting, which in our tests made it typically 5% too low, and can hide most of a small one.", "The search can miss an order that alternates from cell to cell, which would be no altermagnet. In our tests on 166 altermagnets that such a search had put below all other sorts of order, a missed one cut that lead by over 25% in a quarter of them, and lay below the altermagnet in two.", "The remaining notes are on the crystal's structure and ground state.", "In our tests on oxides, the gap in r²SCAN with a U missed measured ones by 0.5 eV on average, and was about as often too wide as too narrow.", "r²SCAN+U can choose the wrong magnetic order, or give one to a crystal that really has none."], "structure": {"cell": {"a": 7.375, "b": 7.649, "c": 9.469, "beta": 111.85}, "sites": [["Ca", "2a", 0, 0, 0], ["Co", "2b", 0.5, 0, 0], ["Co", "4e", 0.3128, 0.1275, 0.4743], ["P", "4e", 0.0969, 0.0655, 0.7041], ["P", "4e", 0.3796, 0.7044, 0.1917], ["O", "4e", 0.1074, 0.5238, 0.804], ["O", "4e", 0.1194, 0.1925, 0.5893], ["O", "4e", 0.1743, 0.6219, 0.1759], ["O", "4e", 0.2236, 0.118, 0.8692], ["O", "4e", 0.3289, 0.6226, 0.6078], ["O", "4e", 0.4711, 0.5789, 0.1128], ["O", "4e", 0.4912, 0.713, 0.3629]], "relaxed_in": "r²SCAN+U (U = 2.3 eV on Co)", "starting_structure": "a calculated one from the Materials Project"}, "values": {"is_altermagnet": true, "largest_spin_moment_within_a_sphere_μB": 2.64, "wave_type": "d", "mean_splitting_in_the_top_1_eV_of_filled_states_eV": 0.014, "mean_splitting_in_the_bottom_1_eV_of_empty_states_eV": 0.002, "largest_splitting_in_those_filled_states_eV": 0.088, "is_clearly_below_other_sorts_of_order": true, "best_other_order_less_best_altermagnet_meV_per_magnetic_atom": 1.1}, "ground_state": {"method": "r²SCAN+U", "program": "dft", "energy_above_hull_meV_per_atom": 0, "magnetic_order": "antiferromagnetic"}, "notes_on_the_results": {"notes": ["In the calculated order, spins are parallel out to 3.27 Å, and opposed in all of the Co1–Co2 pairs at 4.75 Å and in none at 4.98 Å. An element's sites are numbered as they come in the structure. The real crystal's pattern can be another.", "It is an altermagnet, of d-wave type. No translation or inversion takes one spin's atoms to the other's, but a twofold screw rotation does. So the two spins' bands are split, with a sign that changes across two surfaces through Γ. Of the orders that were searched, the best that isn't an altermagnet lies 1.1 meV per Co higher. That compares the best order of each sort on the structure and k-points of the search's rougher runs, and so leaves out what each gains by relaxing. Some planes of its magnetic atoms lie 4.3 Å apart, and with the spins reversed in every other period across those it would be no altermagnet. With no atom moved, that order lies 1.1 meV per Co higher. The energy that is given for the best other order counts that one too.", "The splittings leave out spin–orbit coupling, and are between each band and the same band of the other spin at its k-point. The largest splitting found in the top 1 eV of the filled states is 0.088 eV, between −0.97 and −0.88 eV from the valence top, at a point near k = (0.08, 0.2, 0.25). Bands are paired in order of energy, which understates a splitting where they cross. Here k is in the reciprocal axes of the conventional cell."]}, "run_times": {"this_property": ["r²SCAN+U single point, 2 runs (spin-polarised): 24 s (44 atoms, 24 k-points) and 35 s (88 atoms, 12 k-points) on 16 vCPUs (AMD EPYC)."]}}